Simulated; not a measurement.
{"formula": "P2Te2S9", "space_group": "Cc", "property": "electric field gradients and quadrupole couplings", "method": {"name": "r²SCAN+rVV10", "program": "dft", "known_error": "In our tests on 74 crystals, 83 quadrupole couplings of various elements lay typically 10% from the measured ones, and within 25% four times in five, though small ones can be far off."}, "notes": ["The gradients are for atoms at rest. Vzz is the tensor's principal value of largest size. A coupling is the size of eQVzz/h, for the isotope's tabulated quadrupole moment Q (Stone, IAEA, INDC(NDS)-0833, 2021). A site's number counts its element's sites in the structure's order.", "Spin–orbit coupling is left out, which can move the gradients at and beside Te. In our tests it moved some heavy elements' by next to nothing, and Bi's in Bi₂Se₃ by over half.", "The remaining notes are on the crystal's structure and ground state.", "The gap in r²SCAN+rVV10 is typically 20 to 30% too narrow, by our tests."], "caution": "Some of these results are doubtful; see the notes after them.", "structure": {"cell": {"a": 6.777, "b": 16.405, "c": 11.543, "beta": 100.61}, "sites": [["P", "4a", 0, 0.1048, 0], ["P", "4a", 0.0895, 0.1822, 0.6116], ["Te", "4a", 0.3804, 0.2143, 0.3243], ["Te", "4a", 0.4237, 0.012, 0.5578], ["S", "4a", 0.0376, 0.1822, 0.436], ["S", "4a", 0.0514, 0.4159, 0.8929], ["S", "4a", 0.1015, 0.2245, 0.9933], ["S", "4a", 0.1328, 0.2988, 0.6866], ["S", "4a", 0.1326, 0.0745, 0.1666], ["S", "4a", 0.1574, 0.0285, 0.899], ["S", "4a", 0.2098, 0.4017, 0.4382], ["S", "4a", 0.3771, 0.1347, 0.6743], ["S", "4a", 0.3857, 0.373, 0.1913]], "relaxed_in": "r²SCAN+rVV10", "starting_structure": "a calculated one from the Open Quantum Materials Database"}, "values": {"sites": {"P1": {"Vzz_1e21_V_per_m2": -3.87, "asymmetry": 0.49}, "P2": {"Vzz_1e21_V_per_m2": -3.39, "asymmetry": 0.75}, "Te1": {"Vzz_1e21_V_per_m2": -22.3, "asymmetry": 0.18}, "Te2": {"Vzz_1e21_V_per_m2": -33.2, "asymmetry": 0.14}, "S1": {"Vzz_1e21_V_per_m2": 17.3, "asymmetry": 0.56, "Vzz_axis": "along c (towards a neighbouring P)", "isotope": "33S", "quadrupole_coupling_size_MHz": 29.1, "highest_NQR_line_MHz": 15.3}, "S2": {"Vzz_1e21_V_per_m2": -21.9, "asymmetry": 0.62, "Vzz_axis": "at 90° to its shortest bond (to Te)", "isotope": "33S", "quadrupole_coupling_size_MHz": 36.8, "highest_NQR_line_MHz": 19.5}, "S3": {"Vzz_1e21_V_per_m2": -20.7, "asymmetry": 0.63, "Vzz_axis": "at 87° to its shortest bond (to P)", "isotope": "33S", "quadrupole_coupling_size_MHz": 34.8, "highest_NQR_line_MHz": 18.5}, "S4": {"Vzz_1e21_V_per_m2": -17.6, "asymmetry": 0.69, "Vzz_axis": "at 90° to its shortest bond (to P)", "isotope": "33S", "quadrupole_coupling_size_MHz": 29.5, "highest_NQR_line_MHz": 15.9}, "S5": {"Vzz_1e21_V_per_m2": 16.3, "asymmetry": 0.41, "Vzz_axis": "towards a neighbouring P", "isotope": "33S", "quadrupole_coupling_size_MHz": 27.3, "highest_NQR_line_MHz": 14.1}, "S6": {"Vzz_1e21_V_per_m2": -21.0, "asymmetry": 0.83, "Vzz_axis": "at 88° to its shortest bond (to P)", "isotope": "33S", "quadrupole_coupling_size_MHz": 35.3, "highest_NQR_line_MHz": 19.5}, "S7": {"Vzz_1e21_V_per_m2": 18.1, "asymmetry": 0.28, "Vzz_axis": "towards a neighbouring P", "isotope": "33S", "quadrupole_coupling_size_MHz": 30.4, "highest_NQR_line_MHz": 15.4}, "S8": {"Vzz_1e21_V_per_m2": -22.1, "asymmetry": 0.56, "Vzz_axis": "at 89° to its shortest bond (to P)", "isotope": "33S", "quadrupole_coupling_size_MHz": 37.1, "highest_NQR_line_MHz": 19.5}, "S9": {"Vzz_1e21_V_per_m2": 17.1, "asymmetry": 0.27, "Vzz_axis": "towards a neighbouring P", "isotope": "33S", "quadrupole_coupling_size_MHz": 28.7, "highest_NQR_line_MHz": 14.5}}}, "ground_state": {"method": "r²SCAN+rVV10", "program": "dft", "energy_above_hull_meV_per_atom": 56, "magnetic_order": "none"}, "notes_on_the_results": {"notes": ["By Löwdin's projections, S2's p orbital along the axis of Vzz holds 1.86 electrons, and the two across it 1.30 each on average; S6's p orbital along the axis of Vzz holds 1.79 electrons, and the two across it 1.24 each on average; S8's p orbital along the axis of Vzz holds 1.84 electrons, and the two across it 1.28 each on average. These counts move charge from anions to cations, so they compare only between sites with like neighbours, and to about 0.03 electron. In our tests such counts followed large changes of a gradient, but not always those of about 10%.", "Where the asymmetry is near 1, Vzz's sign and axis say little."]}, "run_times": {"this_property": ["r²SCAN+rVV10 single point with electric field gradients (26 atoms, 72 k-points): 29 s on 16 vCPUs (AMD EPYC).", "r²SCAN+rVV10 single point (26 atoms, 72 k-points): 43 s on 16 vCPUs (AMD EPYC).", "Together these used 19 vCPU-minutes."]}}